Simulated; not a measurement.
{"formula": "C10H14Cl2MnN2O2", "space_group": "P-1", "property": "band gap and magnetic moments under pressure", "method": {"name": "r²SCAN+rVV10, from cells of slightly less and more volume with the shape and atoms relaxed, at 0 K", "program": "dft", "known_error": "In our tests of r²SCAN on nine mostly stiff crystals without moments, the gap's dE/d ln V was on average 1.0 eV from the measured one and its dE/dP 7 meV per GPa, though a soft crystal's error per GPa can be many times that, and those tests say nothing of a magnet's slopes."}, "notes": ["Its molecules, chains or layers are only weakly bound to one another, so the modulus, and any slope per GPa, is rough.", "The remaining notes are on the crystal's structure and ground state.", "Without a U, the gap in r²SCAN+rVV10 of a compound with moments on an open d shell can be several times too narrow.", "r²SCAN+rVV10 can choose the wrong magnetic order, or give one to a crystal that really has none."], "structure": {"cell": {"a": 6.147, "b": 6.544, "c": 8.542, "alpha": 108.33, "beta": 103.84, "gamma": 97.42}, "sites": [["N", "2i", 0.0299, 0.1507, 0.2786], ["H", "2i", 0.092, 0.3886, 0.7664], ["H", "2i", 0.2611, 0.4135, 0.05], ["H", "2i", 0.2922, 0.7876, 0.4493], ["H", "2i", 0.3201, 0.931, 0.7619], ["H", "2i", 0.3816, 0.2418, 0.3434], ["H", "2i", 0.4279, 0.2552, 0.0112], ["H", "2i", 0.4386, 0.4014, 0.6611], ["Mn", "1a", 0, 0, 0], ["C", "2i", 0.0754, 0.3213, 0.6298], ["C", "2i", 0.139, 0.7741, 0.4904], ["C", "2i", 0.1546, 0.8558, 0.6644], ["C", "2i", 0.2375, 0.2411, 0.3955], ["C", "2i", 0.2677, 0.3292, 0.5712], ["O", "2i", 0.2893, 0.2692, 0.0479], ["Cl", "2i", 0.2758, 0.7614, 0.0745]], "relaxed_in": "r²SCAN+rVV10", "starting_structure": "a measured one from the Crystallography Open Database"}, "values": {"gap_slope_with_pressure_meV_per_GPa": -135, "gap_slope_with_log_volume_eV": 2.51, "least_direct_gap_slope_with_log_volume_eV": 2.51, "log_moment_slope_with_log_volume": 0.0, "hydrostatic_bulk_modulus_GPa": 18.6}, "ground_state": {"method": "r²SCAN+rVV10", "program": "dft", "energy_above_hull_meV_per_atom": 165, "band_gap_eV": 2.21, "magnetic_order": "antiferromagnetic"}, "notes_on_the_results": {"notes": ["With 2% less and more volume (steps of 0.02 in ln V), and the shape and atoms relaxed, in the same magnetic order, the pressure changes by +0.41 and −0.34 GPa, which is a bulk modulus of 18.6 GPa. Each 1% of volume changes a by 0.32%, b by 0.33% and c by 0.36%, and the angles too.", "The r²SCAN+rVV10 gap changes by −54 meV when squeezed and by +46 meV when stretched, so dE/d ln V is 2.51 eV and dE/dP is −134.6 meV per GPa.", "The gap stays direct, so the least direct gap has nearly the same slope.", "The integral of the spin density's size, which is 0.16 μB per atom, changes by −0.01% when squeezed and by +0.01% when stretched, so d ln m/d ln V is 0.00."]}, "run_times": {"this_property": ["r²SCAN+rVV10 relaxation in a fixed cell, 11 runs (62 atoms, 64 k-points, spin-polarised): from 42 s (2 steps) to 3.7 min (7 steps) on 16 vCPUs, summing to 19 min.", "r²SCAN+rVV10 single point with band energies, 3 runs (62 atoms, 64 k-points, bands at 52 k-points, spin-polarised): 30 to 90 s each on 16 vCPUs, summing to 2.9 min.", "Together these used 5.9 vCPU-hours."]}}